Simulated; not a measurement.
{"formula": "Mg2CoRuSb2", "space_group": "Ibam", "property": "magnetic ground state among collinear orders", "method": {"name": "r²SCAN", "program": "dft", "known_error": "On metals of V to Ni other than oxides and halides in our tests, it told rightly whether a magnet has a net moment or is an antiferromagnet in 82 of 96, made strong magnets' net moments 14% too large on average, and gave moments to 13 of 22 that have no magnetic order. Its competing phases and elements may have used any of our builds. Put on one zero, their energies agreed within 0.13 meV per atom in nine of ten, but about one magnetic run in fifty ended in another state."}, "notes": ["The moments are spins alone, and a site's is that within a sphere whose radius is about 0.4 of its atom's shortest bond.", "The values with spin–orbit coupling rest on a further run, with no atom moved and the spins started along c. All the others leave it out.", "r²SCAN puts the magnetic metals Cr, Fe and Co too low in energy beside many of their compounds, so one that has been made can seem unstable, most of all where that element is among its competing phases.", "Plain r²SCAN's moments in the antiferromagnetic metals that we tested were about right where the measured ones are large, but 1 to 2 μB too high where those are about 2 μB or less. Plain r²SCAN also gives moments, small or large, to many metals that have no magnetic order."], "caution": "Some of these results are doubtful; see the notes after them.", "structure": {"cell": {"a": 5.987, "b": 12.379, "c": 6.104}, "sites": [["Mg", "8j", 0.2491, 0.3601, 0], ["Co", "4a", 0, 0, 0.25], ["Ru", "4b", 0.5, 0, 0.25], ["Sb", "8j", 0.2397, 0.1239, 0]], "relaxed_in": "r²SCAN", "starting_structure": "a calculated one from the Alexandria database"}, "values": {"magnetic_order": "antiferromagnetic", "kind_of_order_is_decided_in_this_method": false, "net_moment_μB_per_formula_unit": 0.0, "site_moments_μB": {"Co": [0.91, -0.91]}, "with_spin_orbit": {"sizes_of_spin_moments_μB": {"Co": 0.92}}, "without_it_on_the_same_k_points": {"sizes_of_spin_moments_μB": {"Co": 0.92}}, "list_of_orders": [{"order": "parallel spins", "energy_meV_per_magnetic_atom": 0}, {"order": "the ground state's order (spins opposed in none of the Co–Co pairs at 3.05 Å, all at 6.00 Å and half at 6.87 Å)", "energy_meV_per_magnetic_atom": 0.9}, {"order": "spins opposed in none of the Co–Co pairs at 3.05 Å, none at 6.00 Å and all at 6.87 Å", "energy_meV_per_magnetic_atom": 3.8}, {"order": "spins opposed in half of the Co–Co pairs at 3.05 Å, all at 6.00 Å and half at 6.87 Å", "energy_meV_per_magnetic_atom": 38}, {"order": "spins opposed in all of the Co–Co pairs at 3.05 Å, none at 6.00 Å and all at 6.87 Å (1.1 μB on Co)", "energy_meV_per_magnetic_atom": 80}]}, "ground_state": {"method": "r²SCAN", "program": "dft", "energy_above_hull_meV_per_atom": 73}, "notes_on_the_results": {"notes": ["By their coarse meshes of k-points, the list's energies can be several meV off.", "The magnetic order is undecided, since the lowest states are too close to rank with confidence. One of them has a net moment of 0.6 μB per formula unit, and the values are for another. Spins are parallel out to 3.05 Å, and opposed in all of the Co–Co pairs at 5.99 Å and in none at 6.10 Å. The spins form alternating (110) layers, 5.4 Å apart.", "This is the lowest state found from ten collinear starts. The list's distances and energies, per Co, are from rougher runs with fewer k-points, on the structure relaxed from parallel spins. With the two compared states relaxed and with the full k-points, this state lies 0.4 meV per Co below parallel spins. The list leaves out further states, from +40 up."]}}